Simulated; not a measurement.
{"formula": "Ba4Nb2TeO12", "space_group": "R3m", "property": "point defect", "of": {"defect": "Nb on Te's site"}, "method": {"name": "DD-RSH-CAM supercell at one k-point, with the atoms held where r²SCAN left them after a search in PBEsol, and corrected for its size", "program": "VASP 6.6.1, with our DFT code for the band gap and the permittivities, and pydefect 0.10.1 for the correction"}, "notes": ["Charges from +1 to −1 were calculated, in a supercell of 57 atoms whose images lie 10.0 Å apart. There, at one mean-value k-point, away from Γ, VASP relaxed nine defect structures with PBEsol, and then, with r²SCAN, the best at each charge that the defect held. A relaxation stops, often at its first step in the second functional, once it is predicted to gain under 4 meV more in the first or 8 meV in the second, and that gain is counted. One that runs out of steps may have up to 50 meV left. The size correction (after Kumagai and Oba) uses a static permittivity of 17 to 35 by axis.", "Where Nb has a partly filled d or f shell, its levels are less sure, since its structures and spins come from semilocal functionals, and a hybrid too can misplace such a shell.", "This Nb has no valence electron left to give once the defect's charge is −1, so at +1 the further holes are on the host's atoms. Only the nearest neighbours are listed, so longer bonds may be left out.", "The remaining notes are on the crystal's structure and ground state.", "In a wide-gap oxide of Ti, V, Nb, Ta, Mo or W, the gap in r²SCAN is typically 0 to 15% below the measured edge of absorption, by our tests."], "caution": "Some of these results are doubtful; see the notes after them.", "values": {"host_band_gap_eV": 5.66, "stable_charges": [1, -1], "transition_levels": [{"charges": "+1/-1", "above_valence_band_eV": 1.8, "below_conduction_band_eV": 3.87}]}, "structure": {"cell": {"a": 5.793, "c": 28.393}, "sites": [["Ba", "3a", 0, 0, 0], ["Ba", "3a", 0, 0, 0.1478], ["Ba", "3a", 0, 0, 0.4228], ["Ba", "3a", 0, 0, 0.576], ["Nb", "3a", 0, 0, 0.2854], ["Nb", "3a", 0, 0, 0.8642], ["Te", "3a", 0, 0, 0.7063], ["O", "9b", 0.161, 0.839, 0.7402], ["O", "9b", 0.1695, 0.8305, 0.5023], ["O", "9b", 0.1711, 0.8289, 0.9172], ["O", "9b", 0.1721, 0.8279, 0.3299]], "relaxed_in": "r²SCAN", "starting_structure": "a guess, made by putting other elements into another crystal's structure, and relaxing or resizing it with learned potentials"}, "ground_state": {"method": "r²SCAN", "program": "our DFT code", "energy_above_hull_meV_per_atom": 1, "magnetic_order": "none"}, "notes_on_the_results": {"notes": ["VASP then ran DD-RSH-CAM on four of the defect's structures and on the perfect cell, with the atoms held. Those are the states that were stable in r²SCAN or might become so, with any other spin that lay lowest in PBEsol but that neither of the two could hold, and the hybrid hasn't tested any other charge. The valence-band top is the perfect cell's highest level, moved by r²SCAN's step from its k-point to the true top, and the gap of 5.7 eV is DD-RSH-CAM's by our DFT code. These values leave out spin–orbit coupling, which narrows the ground state's gap by 0.02 eV. DD-RSH-CAM's share of exact exchange falls from 100% at short range to 23% at long range, which is the inverse of the crystal's electronic permittivity, and is half way between at 0.3 Å. Where a band edge is made of d levels whose shell isn't full, DD-RSH-CAM's gap can be far too wide: by 1 to 3 eV in the monoxides from MnO to NiO (Liu et al., 2020, J. Phys.: Condens. Matter 32, 015502). In our tests it is 0.7 eV too wide in TiO₂, whose shell is empty, and in LiCoO₂, whose cobalt has no moment, it is 6.5 eV where HSE06 gives 4.2.", "As the Fermi level rises through the gap, the defect's charge goes from +1 to −1. (+1/−1) lies 1.80 eV above the valence-band top and 3.87 eV below the conduction-band bottom. It takes more than one electron at once (negative U), and there the charge 0 lies 0.14 eV higher.", "Counting from the valence-band top, the study from r²SCAN's energies, in HSE06's gap of 4.4 eV, has (+1/−1) at 0.71 eV. That puts (+1/−1) 3.72 eV below HSE06's conduction-band bottom.", "At a charge of −1, it has 6 O at 1.87 to 2.26 Å, where Te had 6 O at 1.88 to 2.03 Å. At a charge of +1, it has 5 O at 1.83 to 2.05 Å, where Te had 6 O at 1.88 to 2.03 Å (of which 1 O is now 2.25 Å away), and lies 0.3 Å off the site, and 2 O atoms have moved 0.7 to 0.8 Å off their sites, and two O have formed a bond of 1.49 Å.", "At a charge of 0, DD-RSH-CAM leaves a force of 1.3 eV/Å, net of any in the perfect cell, on an atom of a localised state that misses being stable by 0.14 eV, so that state might gain up to some tenths of an eV by relaxing."], "on_the_method": {"known_error": "This sort of defect wasn't checked systematically, but donors' levels deeper than 0.1 eV were 0.4 eV from measured ones on average, and anion vacancies' 0.2 eV."}}, "run_times": {"this_property": ["Our DFT code, r²SCAN DFPT permittivity and Born charges with their ground state (19 atoms, 32 k-points, further k-points of its own for the field's response): 22 s on 16 vCPUs (AMD EPYC).", "Our DFT code, RPA@r²SCAN dielectric matrix at one q-point with its ground state (19 atoms, 4 k-points, 1,147 empty bands, 150 eV screening cutoff): 20 s on 16 vCPUs (AMD EPYC).", "Our DFT code, DD-RSH-CAM single point (19 atoms, 25 k-points): 40 s on 16 vCPUs (AMD EPYC).", "Our DFT code, DD-RSH-CAM's screened stand-in single point with band energies (19 atoms, 25 k-points, bands at 3 k-points): 2.2 min on 16 vCPUs (AMD EPYC).", "Our DFT code, r²SCAN single point (19 atoms, 32 k-points): 12 s on 4 vCPUs (AMD EPYC).", "Our DFT code, HSE06 single point with band energies (19 atoms, 25 k-points, bands at 3 k-points): 44 s on 16 vCPUs (AMD EPYC).", "Our DFT code, r²SCAN single point with band energies (19 atoms, 64 k-points, bands at 4 k-points): 14 s on 4 vCPUs (AMD EPYC).", "Our DFT code, r²SCAN DFPT Γ-point phonons, permittivity and Born charges with their ground state (19 atoms, 32 k-points, further k-points of its own for the field's response): 43 s on 16 vCPUs (AMD EPYC).", "pydefect, finite-size charge corrections, 17 runs: 2 to 3 s each on 4 vCPUs, summing to 36 s.", "Its runs, timed or not, include those on the perfect crystal, and the semilocal search for the defect's structures."]}}